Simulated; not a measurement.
{"material": "amorphous Ta₀.₆P₀.₄O₂.₅ on Si", "family": "amorphous insulators on silicon, germanium and other cubic channels", "design": {"channel": "Si", "host": "Ta", "guest": "P", "share": 0.4, "nitrogen": 0}, "what": "one periodic stack of amorphous Ta₀.₆P₀.₄O₂.₅ and Si(001), with two interfaces", "formula": "Ta19O96P13Si88", "method": "A stack is periodic, with two abrupt interfaces on Si(001), and has no native oxide, interlayer, hydrogen or fixed charge. The insulator has just enough extra anions to take the electrons of the faces' cut bonds. The insulator was melted and quenched between the faces by the learned potential PET-MAD, with every mass set to 25 u, under restraints that keep the channel whole, its back bonds free of anions, the anions apart and the film unpolarised. Then r²SCAN relaxed it for up to about eight steps at one k-point, with the channel's inner planes held, and lined up the two sides by the potentials at their atoms. The insulator's edges are medians over 6 cells of the glass alone, which PET-MAD quenched and r²SCAN relaxed. They are from PBE0 with 1/ε∞ of exact exchange, in one snapshot of PET-MAD's zero-point and 300 K vibrations. The channel's edges are HSE06's at r²SCAN's lattice, with the valence edge raised as spin–orbit coupling raises r²SCAN's. The code is our DFT code, but for the channel's lattice and spin–orbit shift and the glass's ε∞, which are VASP's.", "check_against_measurements": {"summary": "This method failed its check, against internal photoemission from one group on 12 channels and photoemission from seven groups on silicon. Between channels, a change in the insulator's conduction edge over the channel's valence edge was 0.68 eV off (root mean square), where 0.5 was allowed and predicting no change gives 0.70. A change of insulator was 0.69 eV off for electrons, against 0.64, and 0.87 for holes, against 0.92. Without silica, both were about twice as far off as predicting no change. Against internal photoemission, the conduction edges of insulators other than silica lay 0.5 eV too low on silicon, on average, and 0.5 eV too high on germanium. Barriers for holes were 0.7 eV too high on average, and Al₂O₃'s and HfO₂'s on silicon 0.9 to 2.3 eV too high. Nine of the alloy channels weren't compared, SiGe among them. The channel's gap, which the barrier for electrons subtracts, is unchecked, as are the density, the permittivity and the bonds.", "properties": {}}, "caveats": ["The potential feels no long-range field, and it sets where the ions near the interface end up, and so the interface's dipole. Melting eight pairs again in r²SCAN moved their mean barriers by up to 0.7 eV, and the standard errors leave that out.", "A stack has a gap if r²SCAN gives it over 0.3 eV at its one k-point. The others are averaged in, and the mean is unsound if they are the majority.", "By our own rule, a cell is partly crystallised if its cations' strongest Bragg peak is over half a perfect crystal's. Glassy ones have 0.15 to 0.4 of it, and some lie between.", "The hybrid's gaps of these glasses can miss those of real films by about 2 eV either way. Silica's is 9.9 eV against a measured 8.9 (Afanas'ev and Stesmans, 2000)."], "against_photoemission": "This very pair wasn't compared. In the check's Ta₂O₅ on Si, the barrier for holes is 0.53 eV above one group's measured value. This design may miss by another amount.", "this_stack": {"electron_barrier_ev": 1.23, "hole_barrier_ev": 3.953, "r2scan_gap_at_one_k_point_ev": 0.872}, "mean_of_all_stacks": {"electron_barrier_ev": 1.195, "hole_barrier_ev": 3.993, "percent_with_a_gap": 60.0}, "partly_crystallised": false, "strongest_bragg_peak_of_the_cations": 0.384, "mean_atom_of_the_channel_faces": {"bonds_to_insulator_anions": 2.062, "bonds_to_insulator_cations": 0.0, "bonds_along_the_face": 0.0, "share_with_under_four_bonds": 0.0}, "largest_force_left_ev_angstrom": 0.048, "quench_ps": 13.8, "structure_from_learned_potential": {"lattice_angstrom": [[10.88, 0.0, 0.0], [0.0, 10.88, 0.0], [0.0, 0.0, 30.426]], "sites_fractional": [["Si", 0.0262, 0.028, 0.4454], ["Si", 0.2343, 0.2348, 0.4444], ["Si", 0.9725, 0.4793, 0.4411], ["Si", 0.254, 0.7582, 0.4502], ["Si", 0.4656, 0.9588, 0.4448], ["Si", 0.7655, 0.277, 0.4443], ["Si", 0.5209, 0.511, 0.4406], ["Si", 0.7099, 0.7296, 0.4454], ["Si", 0.1218, 0.3731, 0.4005], ["Si", 0.3786, 0.1224, 0.4041], ["Si", 0.1205, 0.871, 0.4036], ["Si", 0.3684, 0.6229, 0.4042], ["Si", 0.6265, 0.3732, 0.3971], ["Si", 0.8715, 0.1246, 0.4039], ["Si", 0.6109, 0.8668, 0.3983], ["Si", 0.8691, 0.6339, 0.4035], ["Si", 0.996, 0.2463, 0.357], ["Si", 0.2497, 0.9977, 0.3588], ["Si", 0.9975, 0.7508, 0.358], ["Si", 0.248, 0.4994, 0.3579], ["Si", 0.4986, 0.2454, 0.3572], ["Si", 0.7465, 0.9977, 0.359], ["Si", 0.4904, 0.7418, 0.3555], ["Si", 0.7521, 0.5041, 0.3564], ["Si", 0.125, 0.125, 0.3129], ["Si", 0.375, 0.375, 0.3129], ["Si", 0.125, 0.625, 0.3129], ["Si", 0.375, 0.875, 0.3129], ["Si", 0.625, 0.125, 0.3129], ["Si", 0.875, 0.375, 0.3129], ["Si", 0.625, 0.625, 0.3129], ["Si", 0.875, 0.875, 0.3129], ["Si", 0.0, 0.0, 0.2682], ["Si", 0.25, 0.25, 0.2682], ["Si", 0.0, 0.5, 0.2682], ["Si", 0.25, 0.75, 0.2682], ["Si", 0.5, 0.0, 0.2682], ["Si", 0.75, 0.25, 0.2682], ["Si", 0.5, 0.5, 0.2682], ["Si", 0.75, 0.75, 0.2682], ["Si", 0.125, 0.375, 0.2235], ["Si", 0.375, 0.125, 0.2235], ["Si", 0.125, 0.875, 0.2235], ["Si", 0.375, 0.625, 0.2235], ["Si", 0.625, 0.375, 0.2235], ["Si", 0.875, 0.125, 0.2235], ["Si", 0.625, 0.875, 0.2235], ["Si", 0.875, 0.625, 0.2235], ["Si", 0.0, 0.25, 0.1788], ["Si", 0.25, 0.0, 0.1788], ["Si", 0.0, 0.75, 0.1788], ["Si", 0.25, 0.5, 0.1788], ["Si", 0.5, 0.25, 0.1788], ["Si", 0.75, 0.0, 0.1788], ["Si", 0.5, 0.75, 0.1788], ["Si", 0.75, 0.5, 0.1788], ["Si", 0.125, 0.125, 0.1341], ["Si", 0.375, 0.375, 0.1341], ["Si", 0.125, 0.625, 0.1341], ["Si", 0.375, 0.875, 0.1341], ["Si", 0.625, 0.125, 0.1341], ["Si", 0.875, 0.375, 0.1341], ["Si", 0.625, 0.625, 0.1341], ["Si", 0.875, 0.875, 0.1341], ["Si", 0.0022, 0.0012, 0.0919], ["Si", 0.2494, 0.2469, 0.0873], ["Si", 0.0028, 0.4975, 0.0866], ["Si", 0.2516, 0.7494, 0.0894], ["Si", 0.4989, 0.9973, 0.0842], ["Si", 0.7507, 0.2499, 0.089], ["Si", 0.4989, 0.5033, 0.0929], ["Si", 0.7484, 0.7514, 0.0879], ["Si", 0.136, 0.3768, 0.0398], ["Si", 0.3583, 0.1132, 0.0379], ["Si", 0.1362, 0.8895, 0.0496], ["Si", 0.3792, 0.6196, 0.0462], ["Si", 0.6249, 0.3867, 0.049], ["Si", 0.8795, 0.1217, 0.0459], ["Si", 0.6286, 0.8718, 0.0375], ["Si", 0.8786, 0.629, 0.0432], ["Si", 0.0222, 0.2274, 0.0017], ["Si", 0.2354, 0.0506, 0.9698], ["Si", 0.0062, 0.7739, 0.0065], ["Si", 0.2911, 0.4806, 0.9944], ["Si", 0.4819, 0.2726, 0.0099], ["Si", 0.7993, 0.9672, 0.9992], ["Si", 0.5112, 0.7207, 0.9973], ["Si", 0.7241, 0.5289, 0.0004], ["O", 0.0565, 0.0662, 0.5726], ["O", 0.3813, 0.4352, 0.7938], ["P", 0.3978, 0.3564, 0.5175], ["O", 0.3907, 0.369, 0.9827], ["O", 0.782, 0.456, 0.9562], ["O", 0.5282, 0.9022, 0.7984], ["O", 0.6767, 0.3416, 0.5627], ["O", 0.3382, 0.8523, 0.7559], ["O", 0.1507, 0.4071, 0.614], ["Ta", 0.0166, 0.4256, 0.8363], ["O", 0.6196, 0.6225, 0.9805], ["O", 0.041, 0.4673, 0.686], ["O", 0.7857, 0.2671, 0.9101], ["P", 0.294, 0.9016, 0.7126], ["O", 0.1351, 0.6425, 0.6556], ["O", 0.8721, 0.3773, 0.4574], ["P", 0.7638, 0.7878, 0.8678], ["O", 0.7878, 0.1272, 0.6253], ["Ta", 0.7899, 0.2752, 0.6586], ["O", 0.3292, 0.7084, 0.8736], ["O", 0.7105, 0.8034, 0.4935], ["P", 0.0736, 0.6417, 0.5179], ["O", 0.3075, 0.8076, 0.6744], ["O", 0.5541, 0.4726, 0.7234], ["O", 0.2107, 0.8844, 0.8251], ["O", 0.5407, 0.0454, 0.6344], ["O", 0.2212, 0.1595, 0.8006], ["O", 0.1975, 0.6942, 0.4976], ["O", 0.6031, 0.8733, 0.5632], ["Ta", 0.5254, 0.3546, 0.7705], ["O", 0.8943, 0.3797, 0.6199], ["O", 0.3652, 0.0192, 0.7018], ["O", 0.1308, 0.1319, 0.4565], ["O", 0.7666, 0.4385, 0.6923], ["Ta", 0.658, 0.1499, 0.9305], ["O", 0.6508, 0.1082, 0.5532], ["O", 0.9792, 0.979, 0.4924], ["Ta", 0.2082, 0.1636, 0.868], ["O", 0.7644, 0.8231, 0.7356], ["O", 0.7412, 0.7897, 0.816], ["P", 0.1365, 0.225, 0.7675], ["O", 0.1007, 0.1159, 0.9789], ["O", 0.1537, 0.9227, 0.7108], ["O", 0.6127, 0.0309, 0.7228], ["Ta", 0.3721, 0.8286, 0.819], ["O", 0.9617, 0.309, 0.9595], ["O", 0.5976, 0.1999, 0.9844], ["O", 0.3404, 0.8801, 0.4561], ["O", 0.7818, 0.6634, 0.8843], ["O", 0.106, 0.3554, 0.785], ["O", 0.4603, 0.2218, 0.7448], ["Ta", 0.0093, 0.5056, 0.6219], ["Ta", 0.8235, 0.7492, 0.6717], ["P", 0.5507, 0.9591, 0.8909], ["P", 0.1572, 0.5513, 0.6982], ["O", 0.0163, 0.151, 0.7666], ["Ta", 0.4945, 0.1367, 0.6856], ["O", 0.7274, 0.571, 0.761], ["O", 0.489, 0.7415, 0.5063], ["O", 0.1028, 0.7088, 0.9731], ["P", 0.8653, 0.3696, 0.9299], ["O", 0.9378, 0.5559, 0.8077], ["O", 0.7215, 0.8677, 0.6452], ["P", 0.476, 0.3254, 0.8714], ["O", 0.4668, 0.4387, 0.4831], ["O", 0.4897, 0.2429, 0.5233], ["O", 0.8941, 0.3055, 0.819], ["P", 0.1429, 0.1055, 0.6108], ["O", 0.2315, 0.9098, 0.951], ["O", 0.6229, 0.253, 0.6707], ["O", 0.0791, 0.0439, 0.8672], ["O", 0.5435, 0.9645, 0.4913], ["P", 0.683, 0.5305, 0.7151], ["Ta", 0.671, 0.9373, 0.7678], ["Ta", 0.0484, 0.8752, 0.8528], ["O", 0.1903, 0.2402, 0.7217], ["O", 0.117, 0.2991, 0.8731], ["Ta", 0.2452, 0.7358, 0.9359], ["O", 0.6236, 0.0682, 0.8707], ["O", 0.7822, 0.0543, 0.792], ["O", 0.8359, 0.9255, 0.5712], ["O", 0.1658, 0.5277, 0.8421], ["O", 0.9199, 0.6683, 0.7198], ["Ta", 0.2163, 0.3015, 0.6587], ["O", 0.1997, 0.9866, 0.6286], ["O", 0.2649, 0.5589, 0.9491], ["O", 0.0766, 0.1771, 0.6482], ["O", 0.5368, 0.0023, 0.9382], ["O", 0.4256, 0.9342, 0.8708], ["O", 0.4092, 0.6671, 0.8], ["O", 0.3785, 0.2488, 0.6611], ["O", 0.0381, 0.5388, 0.485], ["O", 0.7766, 0.0421, 0.9528], ["O", 0.8687, 0.8819, 0.8748], ["Ta", 0.8409, 0.2071, 0.7723], ["O", 0.3579, 0.4215, 0.5563], ["Ta", 0.9866, 0.9106, 0.5504], ["O", 0.6342, 0.8416, 0.8867], ["O", 0.2913, 0.2954, 0.4895], ["Ta", 0.6832, 0.9954, 0.6043], ["O", 0.6346, 0.6017, 0.4525], ["O", 0.5376, 0.2802, 0.9122], ["O", 0.8878, 0.6407, 0.6289], ["O", 0.3731, 0.2402, 0.8569], ["O", 0.1653, 0.6168, 0.7399], ["P", 0.5793, 0.8379, 0.5159], ["Ta", 0.1315, 0.8308, 0.652], ["O", 0.9661, 0.855, 0.6655], ["O", 0.863, 0.2148, 0.7089], ["O", 0.4154, 0.7547, 0.9578], ["Ta", 0.3323, 0.5511, 0.8382], ["O", 0.9823, 0.8068, 0.8001], ["O", 0.9818, 0.7478, 0.5156], ["O", 0.9288, 0.4414, 0.8936], ["O", 0.9009, 0.8641, 0.984], ["O", 0.2737, 0.1257, 0.9242], ["O", 0.6943, 0.2952, 0.7651], ["O", 0.2421, 0.1958, 0.5979], ["O", 0.4245, 0.4561, 0.8806], ["O", 0.1075, 0.7628, 0.8914], ["P", 0.6346, 0.238, 0.5361], ["O", 0.57, 0.3337, 0.8338], ["Ta", 0.8678, 0.6897, 0.7765], ["O", 0.6742, 0.6421, 0.6846], ["O", 0.0883, 0.8202, 0.5897], ["O", 0.0746, 0.5811, 0.5625], ["O", 0.2641, 0.4624, 0.6868], ["O", 0.6946, 0.2308, 0.4884]]}, "structure_after_r2scan": {"lattice_angstrom": [[10.88, 0.0, 0.0], [0.0, 10.88, 0.0], [0.0, 0.0, 30.426]], "sites_fractional": [["Si", 0.0287, 0.0343, 0.4455], ["Si", 0.2372, 0.2348, 0.4467], ["Si", 0.9789, 0.4825, 0.4397], ["Si", 0.2561, 0.764, 0.4496], ["Si", 0.4655, 0.9594, 0.4453], ["Si", 0.7708, 0.2855, 0.4486], ["Si", 0.5208, 0.5149, 0.4431], ["Si", 0.7109, 0.7272, 0.4461], ["Si", 0.1268, 0.3726, 0.4011], ["Si", 0.3794, 0.1241, 0.405], ["Si", 0.1201, 0.8752, 0.4039], ["Si", 0.3702, 0.6253, 0.4053], ["Si", 0.6254, 0.3733, 0.4007], ["Si", 0.8708, 0.1296, 0.406], ["Si", 0.6116, 0.8662, 0.3994], ["Si", 0.871, 0.6355, 0.4034], ["Si", 0.997, 0.2478, 0.3575], ["Si", 0.251, 0.9986, 0.3588], ["Si", 0.999, 0.7526, 0.3578], ["Si", 0.2505, 0.5007, 0.3581], ["Si", 0.5003, 0.2468, 0.3578], ["Si", 0.7476, 0.9992, 0.3597], ["Si", 0.4915, 0.7426, 0.3556], ["Si", 0.751, 0.5029, 0.3574], ["Si", 0.125, 0.125, 0.3129], ["Si", 0.375, 0.375, 0.3129], ["Si", 0.125, 0.625, 0.3129], ["Si", 0.375, 0.875, 0.3129], ["Si", 0.625, 0.125, 0.3129], ["Si", 0.875, 0.375, 0.3129], ["Si", 0.625, 0.625, 0.3129], ["Si", 0.875, 0.875, 0.3129], ["Si", 0.0, 0.0, 0.2682], ["Si", 0.25, 0.25, 0.2682], ["Si", 0.0, 0.5, 0.2682], ["Si", 0.25, 0.75, 0.2682], ["Si", 0.5, 0.0, 0.2682], ["Si", 0.75, 0.25, 0.2682], ["Si", 0.5, 0.5, 0.2682], ["Si", 0.75, 0.75, 0.2682], ["Si", 0.125, 0.375, 0.2235], ["Si", 0.375, 0.125, 0.2235], ["Si", 0.125, 0.875, 0.2235], ["Si", 0.375, 0.625, 0.2235], ["Si", 0.625, 0.375, 0.2235], ["Si", 0.875, 0.125, 0.2235], ["Si", 0.625, 0.875, 0.2235], ["Si", 0.875, 0.625, 0.2235], ["Si", 0.0, 0.25, 0.1788], ["Si", 0.25, 0.0, 0.1788], ["Si", 0.0, 0.75, 0.1788], ["Si", 0.25, 0.5, 0.1788], ["Si", 0.5, 0.25, 0.1788], ["Si", 0.75, 0.0, 0.1788], ["Si", 0.5, 0.75, 0.1788], ["Si", 0.75, 0.5, 0.1788], ["Si", 0.125, 0.125, 0.1341], ["Si", 0.375, 0.375, 0.1341], ["Si", 0.125, 0.625, 0.1341], ["Si", 0.375, 0.875, 0.1341], ["Si", 0.625, 0.125, 0.1341], ["Si", 0.875, 0.375, 0.1341], ["Si", 0.625, 0.625, 0.1341], ["Si", 0.875, 0.875, 0.1341], ["Si", 0.0045, 0.9989, 0.0922], ["Si", 0.2506, 0.2458, 0.087], ["Si", 0.0029, 0.4974, 0.0873], ["Si", 0.2483, 0.7517, 0.09], ["Si", 0.4982, 0.9977, 0.0841], ["Si", 0.7514, 0.2502, 0.0898], ["Si", 0.5005, 0.5022, 0.093], ["Si", 0.7496, 0.7506, 0.0881], ["Si", 0.1371, 0.3793, 0.0407], ["Si", 0.3607, 0.1153, 0.0369], ["Si", 0.1477, 0.9003, 0.0484], ["Si", 0.3796, 0.6232, 0.0481], ["Si", 0.6308, 0.3879, 0.0493], ["Si", 0.8822, 0.125, 0.0473], ["Si", 0.63, 0.8734, 0.0382], ["Si", 0.8836, 0.6314, 0.0436], ["Si", 0.0242, 0.2297, 0.0029], ["Si", 0.2384, 0.0537, 0.9708], ["Si", 0.0123, 0.7807, 0.0096], ["Si", 0.2942, 0.4837, 0.9971], ["Si", 0.4854, 0.2759, 0.0113], ["Si", 0.8016, 0.9711, 0.0016], ["Si", 0.5141, 0.7202, 0.9994], ["Si", 0.7302, 0.5304, 0.0019], ["O", 0.0525, 0.0649, 0.5709], ["O", 0.3758, 0.4375, 0.7916], ["P", 0.4024, 0.3599, 0.5199], ["O", 0.3947, 0.3739, 0.985], ["O", 0.7905, 0.462, 0.9566], ["O", 0.5324, 0.903, 0.7959], ["O", 0.6769, 0.3186, 0.5798], ["O", 0.3412, 0.8428, 0.7534], ["O", 0.1516, 0.4101, 0.6106], ["Ta", 0.0133, 0.4211, 0.8334], ["O", 0.6227, 0.6221, 0.9829], ["O", 0.0416, 0.47, 0.6822], ["O", 0.785, 0.2695, 0.912], ["P", 0.2957, 0.8976, 0.7108], ["O", 0.1378, 0.644, 0.6523], ["O", 0.8797, 0.3848, 0.4594], ["P", 0.771, 0.7858, 0.8656], ["O", 0.7837, 0.123, 0.6243], ["Ta", 0.7762, 0.2831, 0.6483], ["O", 0.3282, 0.7022, 0.8741], ["O", 0.7107, 0.8016, 0.4947], ["P", 0.0779, 0.6454, 0.5154], ["O", 0.3107, 0.8087, 0.6713], ["O", 0.5482, 0.4827, 0.72], ["O", 0.2183, 0.8854, 0.8248], ["O", 0.5372, 0.0432, 0.6322], ["O", 0.2113, 0.1571, 0.7966], ["O", 0.2012, 0.7027, 0.4981], ["O", 0.6011, 0.8684, 0.5636], ["Ta", 0.519, 0.3611, 0.766], ["O", 0.8975, 0.3859, 0.6146], ["O", 0.3651, 0.0171, 0.7021], ["O", 0.1337, 0.1339, 0.4618], ["O", 0.7539, 0.4453, 0.6839], ["Ta", 0.6587, 0.1485, 0.9298], ["O", 0.656, 0.1027, 0.5509], ["O", 0.9736, 0.9819, 0.4915], ["Ta", 0.2075, 0.1586, 0.8651], ["O", 0.7716, 0.8263, 0.734], ["O", 0.7446, 0.7876, 0.8141], ["P", 0.1335, 0.2277, 0.763], ["O", 0.1031, 0.118, 0.9809], ["O", 0.1558, 0.9162, 0.7098], ["O", 0.6112, 0.0334, 0.7198], ["Ta", 0.3783, 0.8264, 0.8167], ["O", 0.9645, 0.3105, 0.96], ["O", 0.595, 0.2045, 0.982], ["O", 0.3399, 0.8852, 0.4598], ["O", 0.7931, 0.6625, 0.8825], ["O", 0.1063, 0.3575, 0.7819], ["O", 0.4562, 0.2248, 0.7417], ["Ta", 0.0116, 0.5108, 0.6174], ["Ta", 0.8285, 0.7528, 0.6697], ["P", 0.5586, 0.9536, 0.8895], ["P", 0.1587, 0.5521, 0.6945], ["O", 0.0107, 0.1592, 0.7586], ["Ta", 0.4905, 0.1373, 0.6826], ["O", 0.7282, 0.5702, 0.7562], ["O", 0.4876, 0.739, 0.5072], ["O", 0.1069, 0.717, 0.9743], ["P", 0.8683, 0.3706, 0.9302], ["O", 0.9327, 0.5533, 0.8057], ["O", 0.7219, 0.8737, 0.647], ["P", 0.4713, 0.315, 0.8668], ["O", 0.4651, 0.4514, 0.4877], ["O", 0.504, 0.2532, 0.5256], ["O", 0.8923, 0.3057, 0.813], ["P", 0.1396, 0.1073, 0.6077], ["O", 0.2402, 0.913, 0.9512], ["O", 0.6152, 0.2534, 0.6688], ["O", 0.0762, 0.0421, 0.8652], ["O", 0.5429, 0.9633, 0.4925], ["P", 0.678, 0.5366, 0.7101], ["Ta", 0.6736, 0.9406, 0.764], ["Ta", 0.0523, 0.873, 0.8509], ["O", 0.1926, 0.2442, 0.7181], ["O", 0.1205, 0.2979, 0.869], ["Ta", 0.2484, 0.7378, 0.937], ["O", 0.631, 0.0619, 0.8693], ["O", 0.7815, 0.0619, 0.7866], ["O", 0.8364, 0.9202, 0.5721], ["O", 0.1589, 0.5304, 0.8398], ["O", 0.9221, 0.6684, 0.7171], ["Ta", 0.2147, 0.3035, 0.6546], ["O", 0.1986, 0.9919, 0.6277], ["O", 0.2663, 0.5612, 0.9518], ["O", 0.0745, 0.1801, 0.6451], ["O", 0.5414, 0.9968, 0.9367], ["O", 0.4342, 0.9238, 0.8697], ["O", 0.4156, 0.6643, 0.8015], ["O", 0.3754, 0.2469, 0.6572], ["O", 0.0492, 0.5394, 0.4837], ["O", 0.7766, 0.0449, 0.9549], ["O", 0.8726, 0.883, 0.8724], ["Ta", 0.8356, 0.2141, 0.7639], ["O", 0.3628, 0.4148, 0.5608], ["Ta", 0.9837, 0.9088, 0.5477], ["O", 0.6426, 0.836, 0.8863], ["O", 0.3007, 0.2929, 0.492], ["Ta", 0.6812, 0.9897, 0.6028], ["O", 0.6384, 0.599, 0.4567], ["O", 0.5362, 0.2735, 0.9075], ["O", 0.8884, 0.6441, 0.6266], ["O", 0.3777, 0.2202, 0.8515], ["O", 0.167, 0.6162, 0.7365], ["P", 0.5787, 0.8358, 0.5154], ["Ta", 0.1361, 0.8323, 0.6482], ["O", 0.9714, 0.8575, 0.6635], ["O", 0.8518, 0.2309, 0.7008], ["O", 0.4187, 0.7537, 0.9595], ["Ta", 0.3263, 0.5488, 0.8379], ["O", 0.9874, 0.7977, 0.799], ["O", 0.9809, 0.7467, 0.5134], ["O", 0.9318, 0.4358, 0.8921], ["O", 0.9046, 0.8693, 0.9873], ["O", 0.2659, 0.128, 0.9227], ["O", 0.689, 0.3044, 0.7617], ["O", 0.2385, 0.1966, 0.5942], ["O", 0.4057, 0.4386, 0.8786], ["O", 0.1087, 0.7679, 0.892], ["P", 0.6426, 0.2387, 0.5418], ["O", 0.5637, 0.3377, 0.8297], ["Ta", 0.8682, 0.6879, 0.774], ["O", 0.6725, 0.6537, 0.6824], ["O", 0.0927, 0.8229, 0.5868], ["O", 0.0787, 0.587, 0.5606], ["O", 0.2654, 0.4631, 0.6834], ["O", 0.7182, 0.2638, 0.4992]]}, "definitions": "The barrier for holes is the channel's valence edge less the insulator's, and that for electrons is the insulator's conduction edge less the channel's. By our own rule, the glass's valence edge passes over one filled level for every 20 anions, which in oxides usually puts it 0.2 to 0.7 eV under the highest, and with nitrogen can put it further. Its conduction edge passes over up to as many empty levels that are spread over fewer than ten atoms.", "run_times": ["r²SCAN and HSE06 on the channel's crystal in our DFT code (8 atoms): 26 s on 16 vCPUs (Intel Xeon).", "melt, quench and vibrations of the glass with PET-MAD, 6 runs (105 atoms): 2,458 to 2,575 s each on 4 vCPUs (AMD EPYC).", "r²SCAN relaxation of the glass in our DFT code, 6 runs (105 atoms): 384 to 1,016 s each on 16 vCPUs (AMD EPYC, Intel Xeon).", "levels of the glass in our DFT code, once with HSE06 and twice with dielectric-dependent PBE0, 6 runs (105 atoms): 274 to 601 s each on 16 vCPUs (AMD EPYC, Intel Xeon).", "melt and quench of the insulator on the channel with PET-MAD, 10 runs (216 atoms): 609 to 1,135 s each on 16 vCPUs (AMD EPYC, Intel Xeon).", "r²SCAN relaxation of the stack in our DFT code, 10 runs (216 atoms): 138 to 379 s each on 16 vCPUs (AMD EPYC, Intel Xeon)."]}